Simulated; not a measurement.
{"formula": "YZnGa2", "space_group": "Cmcm", "property": "electric field gradients and quadrupole couplings", "method": {"name": "r²SCAN", "program": "dft", "known_error": "In our tests on 74 crystals, 83 quadrupole couplings of various elements lay typically 10% from the measured ones, and within 25% four times in five, though small ones can be far off."}, "notes": ["The gradients are for atoms at rest. Vzz is the tensor's principal value of largest size. A coupling is the size of eQVzz/h, for the isotope's tabulated quadrupole moment Q (Stone, IAEA, INDC(NDS)-0833, 2021)."], "caution": "Some of these results are doubtful; see the notes after them.", "values": {"sites": {"Y": {"Vzz_1e21_V_per_m2": 3.5, "asymmetry": 0.45}, "Zn": {"Vzz_1e21_V_per_m2": -1.36, "asymmetry": 0.63, "isotope": "67Zn", "quadrupole_coupling_size_MHz": 4.02, "highest_NQR_line_MHz": 1.13}, "Ga": {"Vzz_1e21_V_per_m2": 3.88, "asymmetry": 0.38, "Vzz_axis": "along b", "isotope": "69Ga", "quadrupole_coupling_size_MHz": 16.0, "highest_NQR_line_MHz": 8.22}}}, "structure": {"cell": {"a": 4.271, "b": 10.578, "c": 6.64}, "sites": [["Y", "4c", 0, 0.0871, 0.25], ["Zn", "4c", 0, 0.799, 0.25], ["Ga", "8f", 0, 0.3826, 0.0556]], "relaxed_in": "r²SCAN", "starting_structure": "a calculated one from the Alexandria database"}, "ground_state": {"method": "r²SCAN", "program": "dft", "energy_above_hull_meV_per_atom": 97, "magnetic_order": "none"}, "notes_on_the_results": {"notes": ["By Löwdin's projections, Ga's p orbital along the axis of Vzz holds 0.78 electrons, and the two across it 0.91 each on average. These counts move charge from anions to cations, so they compare only between sites with like neighbours, and to about 0.03 electron. In our tests an imbalance of under 0.2 electron followed the gradient poorly.", "At Y and Zn, a coarser mesh of k-points may change the gradient by up to a quarter, or by 0.04 × 10²¹ V/m² where it is small."]}, "run_times": {"this_property": ["r²SCAN single point with electric field gradients, 2 runs (8 atoms): 12 s (2,560 k-points) and 18 s (1,344 k-points) on 16 vCPUs.", "r²SCAN single point (8 atoms, 600 k-points): 25 s on 4 vCPUs (AMD EPYC).", "Together these used 9.7 vCPU-minutes."]}}